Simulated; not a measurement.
{"formula": "W2MoSe4S2", "space_group": "P3m1", "property": "Seebeck coefficient against doping and temperature", "of": {"carriers": "holes"}, "method": {"name": "Boltzmann equation at a constant relaxation time, on HSE06's bands with spin–orbit coupling, as our own script fitted them to its levels and r²SCAN's", "program": "The DFT code and BoltzTraP2 26.3.1", "known_error": "In our tests on 16 doped crystals with gaps under 1 eV in r²SCAN, it missed 66 measured coefficients by 20 μV/K in the median, and nine in ten by under 70. Our checks add no k-points between the lines that a note describes, so a value can occasionally be off by several times what they show, above all where many bands cross near an edge, as in a supercell."}, "notes": ["Each mass is that of one parabolic band with as many holes and the same conductivity or Seebeck coefficient. Those are of the holes alone, and count the undoped crystal's own among them.", "While one sign of carrier conducts, the coefficient depends on how the relaxation time changes with energy, and not on its length. The second set of values has scattering in proportion to the density of states, which in doped crystals missed measurements by more, nearly always falling short, and sometimes had the wrong sign.", "Doping only moves the Fermi level in the static crystal's bands, which is crude at 10²¹ per cm³. Phonon drag and polarons are left out, and whether the crystal can be so doped or so heated isn't calculated.", "The remaining notes are on the crystal's structure and ground state.", "With spin–orbit coupling a gap in r²SCAN+rVV10 is usually too narrow, so it needn't be nearer the real one than the gap without."], "caution": "Some of these results are doubtful; see the notes after them.", "structure": {"cell": {"a": 3.254, "c": 19.984}, "sites": [["W", "1a", 0, 0, 0], ["W", "1b", "1/3", "2/3", 0.32], ["Mo", "1a", 0, 0, 0.6505], ["Se", "1a", 0, 0, 0.2358], ["Se", "1a", 0, 0, 0.4042], ["Se", "1b", "1/3", "2/3", 0.5667], ["Se", "1b", "1/3", "2/3", 0.7344], ["S", "1b", "1/3", "2/3", 0.0768], ["S", "1b", "1/3", "2/3", 0.9232]], "relaxed_in": "r²SCAN+rVV10", "starting_structure": "a calculated one from the Alexandria database"}, "values": {"net_doping_per_cm3": [1e+18, 1e+19, 1e+20, 1e+21], "seebeck_coefficient_microvolt_per_K": {"300 K": [423, 226, 62, 28], "600 K": [499, 303, 130, 58], "900 K": [376, 364, 188, 88]}, "seebeck_coefficient_with_scattering_by_density_of_states_microvolt_per_K": {"300 K": [412, 214, 23, 4], "600 K": [462, 263, 67, 6], "900 K": [328, 300, 109, 12]}, "seebeck_coefficient_by_axis_microvolt_per_K": {"a": {"300 K": [423, 225, 61, 27], "600 K": [499, 302, 130, 56], "900 K": [375, 363, 187, 85]}, "c": {"300 K": [null, null, null, null], "600 K": [null, null, null, null], "900 K": [null, null, null, null]}}, "conductivity_over_relaxation_time_1e18_per_ohm_m_s": {"300 K": [0.05, 0.5, 4.2, 23], "600 K": [0.044, 0.43, 3.8, 23], "900 K": [0.048, 0.37, 3.4, 22]}, "conductivity_over_relaxation_time_by_axis_1e18_per_ohm_m_s": {"a": {"300 K": [0.076, 0.75, 6.2, 35], "600 K": [0.066, 0.65, 5.6, 34], "900 K": [0.072, 0.56, 5.0, 33]}, "c": {"300 K": [null, null, null, null], "600 K": [null, null, null, null], "900 K": [null, null, null, null]}}, "undoped_seebeck_coefficient_microvolt_per_K": {"600 K": -200, "900 K": -164}, "undoped_seebeck_coefficient_with_scattering_by_density_of_states_microvolt_per_K": {"600 K": -139, "900 K": -166}, "undoped_seebeck_coefficient_by_axis_microvolt_per_K": {"a": {"600 K": -201, "900 K": -165}, "c": {"600 K": null, "900 K": null}}, "undoped_conductivity_over_relaxation_time_1e18_per_ohm_m_s": {"600 K": 0.0014, "900 K": 0.034}, "undoped_conductivity_over_relaxation_time_by_axis_1e18_per_ohm_m_s": {"a": {"600 K": 0.0022, "900 K": 0.051}, "c": {"600 K": null, "900 K": null}}, "undoped_carriers_of_each_sign_per_cm3": {"600 K": 1.3e+16, "900 K": 3.4e+17}, "fermi_level_below_the_valence_band_top_eV": {"300 K": [-0.08, -0.01, 0.12, 0.43], "600 K": [-0.19, -0.07, 0.09, 0.42], "900 K": [-0.33, -0.16, 0.05, 0.39]}, "conductivity_mass_in_electron_masses": {"300 K": [0.56, 0.57, 0.67, 1.2], "600 K": [0.64, 0.65, 0.75, 1.2], "900 K": [0.75, 0.76, 0.84, 1.3]}, "seebeck_mass_in_electron_masses": {"300 K": [0.58, 0.55, 0.45, 0.94], "600 K": [0.52, 0.52, 0.54, 0.99], "900 K": [0.57, 0.58, 0.62, 1.0]}, "highest_power_factor_over_relaxation_time_1e10_W_per_m_K2_s": {"300 K": 2.7, "600 K": 7.8, "900 K": 17}, "doping_at_that_power_factor_per_cm3": {"300 K": 2e+19, "600 K": 1e+21, "900 K": 1e+21}, "seebeck_coefficient_at_that_power_factor_microvolt_per_K": {"300 K": 171, "600 K": 58, "900 K": 88}, "with_a_coefficient_of_at_least_100_microvolt_per_K": {"highest_power_factor_over_relaxation_time_1e10_W_per_m_K2_s": {"600 K": 6.6, "900 K": 16}, "doping_at_that_power_factor_per_cm3": {"600 K": 2e+20, "900 K": 6e+20}, "seebeck_coefficient_at_that_power_factor_microvolt_per_K": {"600 K": 101, "900 K": 101}}, "gap_of_these_bands_eV": 0.84}, "ground_state": {"method": "r²SCAN+rVV10", "program": "dft", "energy_above_hull_meV_per_atom": 21, "magnetic_order": "none"}, "notes_on_the_results": {"notes": ["The bands are r²SCAN's, corrected by a fit to HSE06's own levels at 35 k-points. Near the edges the fit misses a point that is left out of it by about 1 meV, on average.", "The bands have a gap of 0.84 eV, against a gap of 0.63 eV in r²SCAN with spin–orbit coupling. HSE06 was made self-consistent on a thin k-mesh, which can widen a narrow gap by about 0.05 eV.", "The sums count the calculated bands' states within 1.2 eV of the band edges, with BoltzTraP2's limit on the Fermi function's argument (fd._FD_XMAX) set to 60. For the second set, our script finds the mean squared velocity at each energy in bins of 0.005 meV, on up to eight randomly shifted k-meshes.", "BoltzTraP2 interpolated the bands from 212 k-points that symmetry leaves distinct, and misses further points near the edges by about 5 meV. The crystal's lattice planes lie up to 20.0 Å apart, so each k-point near a band edge was put on a line of 16 across the zone, at right angles to those planes. As a check, the sums were repeated with lines of half as many, and with a Fourier series that is smoother from one line to the next, each time with other random shifts. That changes the given tables of Seebeck coefficients and conductivities by 5% or less, with a coefficient's size taken as at least 86 μV/K and at most 500. Any that it changes by over 5%, or doesn't give, is null, as is an axis's coefficient wherever its conductivity is. So is any mass or power factor that rests on one, or itself changes by over 10%, or whose best doping isn't settled. The values along an axis are null wherever it conducts under 2% as well as the best, since the fit's errors of a few meV can exceed the bands' own dispersion along it.", "The undoped crystal's own electrons and holes change the coefficient by 10 μV/K or more up to 10¹⁸ per cm³ at 900 K, and the second set's often at heavier doping and lower temperature too. Those values hang on the gap, and on giving electrons and holes the same relaxation time.", "The undoped values hang on the gap, and the coefficient above all on the assumption that electrons and holes have the same relaxation time. At 600 K they hold only for a perfect crystal, since a real one's defects can outnumber so few carriers. At 300 K so few carriers cross the gap that they aren't given.", "The values without an axis are for grains of all orientations side by side. It can conduct under 5% as well along c as it does at best, so the coefficient there is of little use, and a few carriers of the other sign can set it.", "The highest power factor is sought among the dopings of 10¹⁷ to 10²¹ per cm³ that give the coefficient the carriers' own sign, and leave the Fermi level within 0.5 eV of the gap. At 600 and 900 K it is still rising at one of those limits. At 600 and 900 K its coefficient is under 100 μV/K in size, so the carriers' own conduction of heat would leave a poor thermoelectric.", "The remaining notes are on the crystal's structure and ground state.", "At its size, the gap in r²SCAN+rVV10 is typically 20 to 40% too narrow, by our tests, and can be under half the real one."]}, "run_times": {"this_property": ["r²SCAN single point, 2 runs (9 atoms): 11 s (98 k-points) and 17 s (288 k-points) on 4 vCPUs (AMD EPYC).", "r²SCAN single point with band energies, 3 runs (9 atoms, 144 k-points): from 11 s (bands at 9 k-points) to 30 s (bands at 105 k-points) on 4 vCPUs (AMD EPYC), summing to 59 s.", "r²SCAN+SOC single point with band energies, 4 runs (9 atoms, 144 k-points): from 11 s (bands at 10 k-points) to 23 s (bands at 42 k-points) on 16 vCPUs (AMD EPYC), summing to 67 s.", "Gaussian-process model of a hybrid's correction to the bands, 3 runs: 1 s each on 4 vCPUs (Intel Xeon), summing to 3 s.", "HSE06+SOC single point with band energies, 2 runs (9 atoms, 25 k-points, light settings): 2.6 min (bands at 12 k-points) and 4.4 min (bands at 18 k-points) on 16 vCPUs (AMD EPYC).", "r²SCAN+SOC single point with band energies, 2 runs (9 atoms, 144 k-points, bands at 80 k-points): 45 s each on 16 vCPUs (Intel Xeon).", "BoltzTraP2, band interpolation and Boltzmann transport, 3 runs (9 atoms, 12 bands): from 11 s (116 irreducible k-points) to 24 s (212 irreducible k-points) on 4 vCPUs (AMD EPYC), summing to 54 s.", "Together these used 2.7 vCPU-hours."]}}